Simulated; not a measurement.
{"formula": "Cs2Sn3I8", "space_group": "C2/m", "property": "orbital make-up of the electronic states", "method": {"name": "r²SCAN+rVV10, with Löwdin's projections of the states", "program": "our DFT code", "known_error": "In our tests on 61 crystals, our DFT code and VASP agreed within 0.05 eV on a centre and 1 point on a share nine times in ten, but another choice of orbitals often changes a share by 10 to 60% of itself, and typically moves a centre by 0.1 eV, or by 0.3 for an early metal's d and 0.7 for a metal's p."}, "notes": ["Our DFT code projects the states on free atoms' orbitals, made orthogonal by Löwdin's method, and our own script averages over energy, so counts and shares are approximate.", "A shell's centre is the mean energy of the middle 80% of its filled states, over all its element's atoms, and its marks are the means around their 10% and 90% points. Its count includes its share of the bonds, so a formally empty shell has one too.", "Energies are from the valence-band top, and states are counted down to −17 eV. A shell may have gaps between its marks, so its centre is a mean and needn't be a level. Weight in a distant band can pull a mark far out, and the centre too.", "The shares of the highest filled and the lowest empty state are means over any states that are degenerate with them. Those within 0.3 eV can differ, since a flatter band nearby can outweigh that state.", "The rest of the states lies in shells that aren't named, such as most elements' outer s, or in no orbital, as between the atoms. Most metals' empty p shells aren't projected on, so their neighbours' counts and shares take in part of that weight.", "The empty d shell of Cs isn't projected on, so the other atoms' shares take in part of that weight.", "These states are calculated without spin–orbit coupling, which would split Cs 5p, I 5p and Sn 5p.", "The remaining notes are on the crystal's structure and ground state.", "The gap of a halide in r²SCAN+rVV10 is typically 25 to 35% too narrow, by our tests.", "With spin–orbit coupling a gap in r²SCAN+rVV10 is usually too narrow, so it needn't be nearer the real one than the gap without."], "structure": {"cell": {"a": 18.332, "b": 8.982, "c": 8.112, "beta": 106.3}, "sites": [["Cs", "4i", 0.2549, 0, 0.8215], ["Sn", "2a", 0, 0, 0], ["Sn", "4h", 0, 0.253, 0.5], ["I", "4i", 0.1103, 0, 0.3825], ["I", "4i", 0.3935, 0, 0.5574], ["I", "8j", 0.0983, 0.2503, 0.8898]], "relaxed_in": "r²SCAN+rVV10", "starting_structure": "a calculated one from the Alexandria database"}, "values": {"filled_shells": {"Cs 5p": {"electrons_per_atom": 6.0, "centre_eV": -7.96, "lower_mark_eV": -8.0, "upper_mark_eV": -7.9}, "Sn 5s": {"electrons_per_atom": 2.0, "centre_eV": -5.19, "lower_mark_eV": -7.6, "upper_mark_eV": -0.2}, "Sn 5p": {"electrons_per_atom": 1.6, "centre_eV": null, "lower_mark_eV": null, "upper_mark_eV": -2.0}, "I 5p": {"electrons_per_atom": 5.4, "centre_eV": -1.74, "lower_mark_eV": -3.4, "upper_mark_eV": -0.6}}, "shares_within_0.3_eV_of_the_valence_band_top_percent": {"I 5p": 74, "Sn 5s": 23, "Sn 5p": 1, "the rest": 2}, "shares_within_0.3_eV_of_the_conduction_band_bottom_percent": {"Sn 5p": 69, "I 5p": 14, "the rest": 17}, "shares_of_the_highest_filled_state_percent": {"I 5p": 74, "Sn 5s": 24, "the rest": 2}, "shares_of_the_lowest_empty_state_percent": {"Sn 5p": 69, "I 5p": 9, "the rest": 22}}, "ground_state": {"method": "r²SCAN+rVV10", "program": "our DFT code", "energy_above_hull_meV_per_atom": 58, "magnetic_order": "none"}, "notes_on_the_results": {"notes": ["Part of Sn 5p lies far down, among the s bands, which pull its lower mark down to −11.2 eV, and can pull its centre too, which comes out at −3.46 eV, so neither is given as a value.", "The highest energy at which Cs 5p holds most of the states is −7.85 eV, and the next band begins 1.20 eV above that."]}, "run_times": {"this_property": ["Our DFT code, r²SCAN+rVV10 single point with density of states (13 atoms, 36 k-points, 7×7×7 k-mesh for the density of states): 2.2 min on 16 vCPUs (Intel Xeon)."]}}